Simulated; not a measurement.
{"formula": "C12H22CaO14", "space_group": "C2", "property": "orbital make-up of the electronic states", "method": {"name": "r²SCAN+rVV10, with Löwdin's projections of the states", "program": "our DFT code", "known_error": "In our tests on 61 crystals, our DFT code and VASP agreed within 0.05 eV on a centre and 1 point on a share nine times in ten, but another choice of orbitals often changes a share by 10 to 60% of itself, and typically moves a centre by 0.1 eV, or by 0.3 for an early metal's d and 0.7 for a metal's p."}, "notes": ["Our DFT code projects the states on free atoms' orbitals, made orthogonal by Löwdin's method, and our own script averages over energy, so counts and shares are approximate.", "A shell's centre is the mean energy of the middle 80% of its filled states, over all its element's atoms, and its marks are the means around their 10% and 90% points. Its count includes its share of the bonds, so a formally empty shell has one too.", "What a shell has below the lowest energy that is counted, as in the 2s bands of N, O and F, is left out, so its count can be short.", "Energies are from the valence-band top, and states are counted down to −12 eV. A shell may have gaps between its marks, so its centre is a mean and needn't be a level. Weight in a distant band can pull a mark far out, and the centre too.", "The shares of the highest filled and the lowest empty state are means over any states that are degenerate with them. Those within 0.3 eV can differ, since a flatter band nearby can outweigh that state.", "The rest of the states lies in shells that aren't named, such as most elements' outer s, or in no orbital, as between the atoms. Most metals' empty p shells aren't projected on, so their neighbours' counts and shares take in part of that weight.", "The empty d shell of Ca is projected on for the shares, and not for the counts.", "The d shell of Ca is wide enough to take in part of the neighbours' states, so its weight in the filled states can be too high.", "The remaining notes are on the crystal's structure and ground state.", "The gap in r²SCAN+rVV10 is typically 20 to 30% too narrow, by our tests."], "values": {"filled_shells": {"H 1s": {"electrons_per_atom": 0.6, "centre_eV": -5.53, "lower_mark_eV": -9.7, "upper_mark_eV": -1.5}, "C 2p": {"electrons_per_atom": 2.5, "centre_eV": -5.33, "lower_mark_eV": -8.7, "upper_mark_eV": -1.4}, "O 2p": {"electrons_per_atom": 4.8, "centre_eV": -3.44, "lower_mark_eV": -7.8, "upper_mark_eV": -0.6}}, "shares_within_0.3_eV_of_the_valence_band_top_percent": {"O 2p": 73, "C 2p": 22, "H 1s": 2, "the rest": 3}, "shares_within_0.3_eV_of_the_conduction_band_bottom_percent": {"C 2p": 47, "O 2p": 32, "H 1s": 8, "Ca 3d": 2, "the rest": 12}, "shares_of_the_highest_filled_state_percent": {"O 2p": 73, "C 2p": 23, "H 1s": 1, "the rest": 3}, "shares_of_the_lowest_empty_state_percent": {"C 2p": 43, "O 2p": 28, "H 1s": 11, "Ca 3d": 2, "the rest": 16}}, "structure": {"cell": {"a": 15.56, "b": 5.747, "c": 8.988, "beta": 100.54}, "sites": [["Ca", "2a", 0, 0.0054, 0], ["H", "4c", 0.0144, 0.8849, 0.3705], ["H", "4c", 0.0817, 0.5431, 0.0877], ["H", "4c", 0.12, 0.743, 0.8236], ["H", "4c", 0.1151, 0.5696, 0.3626], ["H", "4c", 0.1289, 0.1958, 0.2562], ["H", "4c", 0.1209, 0.9739, 0.4608], ["H", "4c", 0.1163, 0.0625, 0.6648], ["H", "4c", 0.1882, 0.4134, 0.6168], ["H", "4c", 0.2116, 0.9058, 0.1873], ["H", "4c", 0.2242, 0.5286, 0.0865], ["H", "4c", 0.2491, 0.3587, 0.389], ["C", "4c", 0.0801, 0.9279, 0.3529], ["C", "4c", 0.118, 0.7177, 0.2863], ["C", "4c", 0.1201, 0.3129, 0.8392], ["C", "4c", 0.1472, 0.0753, 0.7844], ["C", "4c", 0.2122, 0.7623, 0.2681], ["C", "4c", 0.2467, 0.051, 0.7941], ["O", "4c", 0.064, 0.6771, 0.1435], ["O", "4c", 0.0716, 0.1215, 0.252], ["O", "4c", 0.0956, 0.3185, 0.9651], ["O", "4c", 0.1156, 0.9, 0.8698], ["O", "4c", 0.1248, 0.4842, 0.7541], ["O", "4c", 0.2354, 0.3399, 0.2788], ["O", "4c", 0.2382, 0.3301, 0.5885]], "relaxed_in": "r²SCAN+rVV10", "starting_structure": "a measured one from the Crystallography Open Database"}, "ground_state": {"method": "r²SCAN+rVV10", "program": "our DFT code", "energy_above_hull_meV_per_atom": 182, "magnetic_order": "none"}, "notes_on_the_results": {"notes": ["The remaining notes are on the crystal's structure and ground state.", "Its volume ends 6% smaller than in the measured structure from which it began. The calculation leaves out thermal and zero-point expansion."]}, "run_times": {"this_property": ["Our DFT code, r²SCAN+rVV10 single point with density of states, 2 runs (49 atoms, 75 k-points, 847-point k-mesh for the density of states): 2.4 min each on 16 vCPUs (AMD EPYC).", "Of these, the runs added for the analysis of the shells (methods run: r²SCAN+rVV10) used 39 vCPU-minutes.", "Of these, the runs added for the analysis of the band edges (methods run: r²SCAN+rVV10) used 39 vCPU-minutes.", "A calculation may also rest on runs that weren't added for it."]}}